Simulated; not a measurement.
{"formula": "ZnBeTe2", "space_group": "Pmn2_1", "property": "point defect", "of": {"defect": "Zn on Te's site", "site": ["Te", "2a", 0, 0.1013, 0.3837]}, "method": {"name": "DD-RSH-CAM supercell at one k-point, with the atoms held where r²SCAN+rVV10 left them after a search in PBEsol, and corrected for its size", "program": "VASP 6.6.1, with our DFT code for the band gap and the permittivities, and pydefect 0.10.1 for the correction"}, "notes": ["Charges from +2 to −4 were calculated, in a supercell of 48 atoms whose images lie 9.9 Å apart. There, at one mean-value k-point, away from Γ, VASP relaxed 23 defect structures with PBEsol, and then, with r²SCAN+rVV10, the best at each charge that the defect held. A relaxation stops, often at its first step in the second functional, once it is predicted to gain under 4 meV more in the first or 8 meV in the second, and that gain is counted. One that runs out of steps may have up to 50 meV left. The size correction (after Kumagai and Oba) uses a static permittivity of 9.0 to 9.3 by axis. Of two sites it is on the one that is lowest at a charge of −4, by 0.63 eV in PBEsol. Its other charges were started only there, and on another site its levels may differ.", "VASP then ran DD-RSH-CAM on six of the defect's structures and on the perfect cell, with the atoms held. Those are the states that were stable in r²SCAN or might become so, and the hybrid hasn't tested any other charge. The valence-band top is the perfect cell's highest level, moved by r²SCAN's step from its k-point to the true top, and the gap of 2.9 eV is DD-RSH-CAM's by our DFT code. These values leave out spin–orbit coupling, which narrows the ground state's gap by 0.25 eV. DD-RSH-CAM's share of exact exchange falls from 100% at short range to 14% at long range, which is the inverse of the crystal's electronic permittivity, and is half way between at 0.4 Å.", "Only the nearest neighbours are listed, so longer bonds may be left out.", "The remaining notes are on the crystal's structure and ground state.", "The gap in r²SCAN+rVV10 is typically 20 to 30% too narrow, by our tests.", "With spin–orbit coupling a gap in r²SCAN+rVV10 is usually too narrow, so it needn't be nearer the real one than the gap without."], "caution": "Some of these results are doubtful; see the notes after them.", "values": {"host_band_gap_eV": 2.87, "stable_charges": [2, 1, 0, -1, -2], "transition_levels": [{"charges": "+2/+1", "above_valence_band_eV": 0.71, "below_conduction_band_eV": 2.16}, {"charges": "+1/0", "above_valence_band_eV": 1.16, "below_conduction_band_eV": 1.71}, {"charges": "0/-1", "above_valence_band_eV": 1.44, "below_conduction_band_eV": 1.43}, {"charges": "-1/-2", "above_valence_band_eV": 2.33, "below_conduction_band_eV": 0.54}]}, "structure": {"cell": {"a": 4.121, "b": 7.19, "c": 6.796}, "sites": [["Zn", "2a", 0, 0.0901, 0], ["Be", "2a", 0, 0.4222, 0.4972], ["Te", "2a", 0, 0.1013, 0.3837], ["Te", "2a", 0, 0.4316, 0.8623]], "relaxed_in": "r²SCAN+rVV10", "starting_structure": "a calculated one from the Alexandria database"}, "ground_state": {"method": "r²SCAN+rVV10", "program": "our DFT code", "energy_above_hull_meV_per_atom": 24, "magnetic_order": "none"}, "notes_on_the_results": {"notes": ["As the Fermi level rises through the gap, the defect's charge goes from +2 to +1, then 0, then −1, then −2. (+2/+1) lies 0.71 eV above the valence-band top and 2.16 eV below the conduction-band bottom. (+1/0) lies 1.16 eV above the valence-band top and 1.71 eV below the conduction-band bottom. (0/−1) lies 1.44 eV above the valence-band top and 1.43 eV below the conduction-band bottom. (−1/−2) lies 2.33 eV above the valence-band top and 0.54 eV below the conduction-band bottom.", "Counting from the valence-band top, the study from r²SCAN+rVV10's energies, in HSE06's gap of 2.6 eV, has (+2/+1) at 0.38 eV; (+1/0) at 0.70 eV; (0/−1) at 1.22 eV; (−1/−2) at 1.88 eV. That puts (+2/+1) 2.19 eV, (+1/0) 1.87 eV, (0/−1) 1.35 eV and (−1/−2) 0.69 eV below HSE06's conduction-band bottom.", "At a charge of −2, it has 1 Be at 2.15 Å and 3 Zn at 2.37 to 2.44 Å, where Te had 1 Be at 2.43 Å and 3 Zn at 2.60 Å, and lies 0.6 Å off the site, and one Zn atom has moved 1.3 Å towards the defect's site. At a charge of −1, with one unpaired electron and 66% of the atoms' spin on two Zn and one Be, it has 1 Be at 2.27 Å and 3 Zn at 2.40 to 2.56 Å, where Te had 1 Be at 2.43 Å and 3 Zn at 2.60 Å, and lies 0.4 Å off the site, and one Zn atom has moved 1.0 Å off its site. At a charge of 0, it has 1 Be at 2.37 Å and 3 Zn at 2.52 Å, where Te had 1 Be at 2.43 Å and 3 Zn at 2.60 Å, and lies 0.3 Å off the site, and 2 Zn atoms have moved 0.8 Å off their sites. At a charge of +1, with one unpaired electron and 49% of the atoms' spin on one Be and one Zn, it has 1 Be at 2.32 Å and 2 Zn at 2.59 Å, where Te had 1 Be at 2.43 Å and 3 Zn at 2.60 Å (of which 1 Zn is now 3.39 Å away), and lies 0.4 Å off the site. At a charge of +2, it has 1 Be at 2.57 Å and 2 Zn at 2.67 Å, where Te had 1 Be at 2.43 Å and 3 Zn at 2.60 Å (of which 1 Zn is now 3.86 Å away), and lies 0.8 Å off the site.", "At a charge of −2, DD-RSH-CAM leaves a force of 0.9 eV/Å, net of any in the perfect cell, on an atom, so that state might gain up to some tenths of an eV by relaxing."], "on_the_method": {"known_error": "This sort of defect wasn't checked systematically, but donors' levels deeper than 0.1 eV were 0.4 eV from measured ones on average, and anion vacancies' 0.2 eV."}}, "run_times": {"this_property": ["Our DFT code, r²SCAN DFPT permittivity and Born charges with their ground state (8 atoms, 72 k-points, further k-points of its own for the field's response): 33 s on 16 vCPUs (AMD EPYC).", "Our DFT code, RPA@r²SCAN dielectric matrix at one q-point with its ground state (8 atoms, 2 k-points, 840 empty bands, 150 eV screening cutoff): 15 s on 16 vCPUs (AMD EPYC).", "Our DFT code, DD-RSH-CAM single point (8 atoms, 54 k-points): 39 s on 16 vCPUs (AMD EPYC).", "Our DFT code, DD-RSH-CAM's screened stand-in single point with band energies (8 atoms, 54 k-points, bands at 3 k-points): 54 s on 16 vCPUs (AMD EPYC).", "Our DFT code, r²SCAN single point, 2 runs (8 atoms): 4 s (54 k-points) and 10 s (180 k-points) on 4 vCPUs (AMD EPYC).", "Our DFT code, r²SCAN single point with band energies, 4 runs (8 atoms, 54 k-points): from 6 s (bands at 7 k-points) to 14 s (bands at 78 k-points) on 4 vCPUs (AMD EPYC), summing to 34 s.", "Our DFT code, HSE06 single point with band energies (8 atoms, 54 k-points, bands at 3 k-points): 48 s on 16 vCPUs (AMD EPYC).", "Our DFT code, r²SCAN single point with band energies (8 atoms, 108 k-points, bands at 4 k-points): 16 s on 4 vCPUs (AMD EPYC).", "Our DFT code, r²SCAN DFPT Γ-point phonons, permittivity and Born charges with their ground state (8 atoms, 72 k-points, further k-points of its own for the field's response): 38 s on 16 vCPUs (AMD EPYC).", "pydefect, finite-size charge corrections, 39 runs: 2 to 3 s each on 4 vCPUs, summing to 79 s.", "Its runs, timed or not, include those on the perfect crystal, and the semilocal search for the defect's structures."]}}